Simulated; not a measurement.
{"formula": "BaCaZnP2", "space_group": "Cmc2_1", "property": "point defect", "of": {"defect": "Ca on Zn's site"}, "method": {"name": "r²SCAN+rVV10 supercell at one k-point, searched from several starting structures in PBEsol, corrected for its size, and set against HSE06's band edges", "program": "VASP 6.6.1, with our DFT code for the band edges and the permittivity, and pydefect 0.10.1 for the correction"}, "notes": ["Charges from +2 to −2 were calculated, in a supercell of 50 atoms whose images lie 10.9 Å apart. There, at one mean-value k-point, away from Γ, VASP relaxed 17 defect structures with PBEsol, and then, with r²SCAN+rVV10, the best at each charge that the defect held. A relaxation stops, often at its first step in the second functional, once it is predicted to gain under 4 meV more in the first or 8 meV in the second, and that gain is counted. One that runs out of steps may have up to 50 meV left. The size correction (after Kumagai and Oba) uses a static permittivity of 15.6 to 18.4 by axis.", "An electron that might trap itself beside it wasn't sought. Only the nearest neighbours are listed, so longer bonds may be left out."], "caution": "Some of these results are doubtful; see the notes after them.", "values": {"host_band_gap_eV": 1.19, "stable_charges": [0], "transition_levels": [], "formation_energy_with_fermi_level_at_valence_band_top_eV": {"0": 0.82}, "formation_energy_with_fermi_level_in_mid_gap_eV": 0.82, "growth_for_these_energies": {"favours_the_defect": "most", "chemical_potentials_from_elements_at_0_K_eV": {"Ca": -1.11, "Zn": -0.17}, "in_equilibrium_with": ["solid BaCa₂P₂ (structure by analogy)"]}, "opposite_growth": {"chemical_potentials_from_elements_at_0_K_eV": {"Ca": -1.71, "Zn": -0.12}, "in_equilibrium_with": ["solid BaZn₂P₂ (structure by analogy)"], "adds_to_formation_energy_eV": 0.64}}, "structure": {"cell": {"a": 4.205, "b": 16.826, "c": 6.932}, "sites": [["Ba", "4a", 0, 0.2021, 0], ["Ca", "4a", 0, 0.0251, 0.2988], ["Zn", "4a", 0, 0.4114, 0.1404], ["P", "4a", 0, 0.1563, 0.5543], ["P", "4a", 0, 0.446, 0.5078]], "relaxed_in": "r²SCAN+rVV10", "starting_structure": "a calculated one from the Open Quantum Materials Database"}, "ground_state": {"method": "r²SCAN+rVV10", "program": "our DFT code", "energy_above_hull_meV_per_atom": 0, "magnetic_order": "none"}, "notes_on_the_results": {"notes": ["Aligned by the mean electrostatic potential, HSE06's valence-band top lies 0.23 eV below r²SCAN+rVV10's, and its conduction-band bottom 0.15 eV above r²SCAN+rVV10's, whose gap is 0.82 eV with the supercell's settings. Unless it is said below, a deep level stays put while those edges move, so its depth changes by that edge's shift.", "The defect is neutral at every Fermi level, with no level in the gap.", "At a charge of 0, it has 4 P at 2.67 to 2.79 Å and 2 Ca at 3.24 Å, where Zn had 4 P at 2.46 to 2.61 Å and 2 Ca at 3.05 Å.", "These numbers aren't settled, and are only for information. With the Fermi level at the valence-band top, the formation energy came out at 4.24 eV at a charge of +2.", "The remaining notes are on the crystal's structure and ground state.", "At its size, the gap in r²SCAN+rVV10 is typically 20 to 40% too narrow, by our tests, and can be under half the real one."], "on_the_method": {"known_error": "This sort of defect wasn't checked systematically, but donors' levels deeper than 0.1 eV were 0.4 eV from measured ones on average, and anion vacancies' 0.6 eV; formation energies were 0.5 eV off for Schottky and Frenkel pairs, nearly all in halides, and a like calculation of neutral oxygen vacancies was 0.8 eV off."}}, "run_times": {"this_property": ["Our DFT code, r²SCAN single point, 2 runs (10 atoms): 11 s (48 k-points) and 21 s (162 k-points) on 4 vCPUs (AMD EPYC).", "Our DFT code, r²SCAN single point with band energies (10 atoms, 135 k-points, bands at 99 k-points): 15 s on 16 vCPUs (AMD EPYC).", "Our DFT code, r²SCAN single point with band energies (10 atoms, 135 k-points, bands at 8 k-points): 18 s on 4 vCPUs (AMD EPYC).", "Our DFT code, HSE06 single point (10 atoms, 80 k-points): 99 s on 16 vCPUs (AMD EPYC).", "Our DFT code, r²SCAN single point with band energies (10 atoms, 135 k-points, bands at 4 k-points): 17 s on 4 vCPUs (AMD EPYC).", "Our DFT code, r²SCAN DFPT Γ-point phonons, permittivity and Born charges with their ground state (10 atoms, 135 k-points, further k-points of its own for the field's response): 72 s on 16 vCPUs (AMD EPYC).", "pydefect, finite-size charge corrections, 14 runs: 1 to 3 s each on 4 vCPUs, summing to 22 s.", "Its runs, timed or not, include those on the perfect crystal, and any on an element, but not those behind its hull of competing phases."]}}